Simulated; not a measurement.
{"formula": "Fe11Si5", "space_group": "Pm-3m", "property": "vacancy", "of": {"defect": "Fe vacancy", "site": ["Fe", "3c", 0, 0.5, 0.5], "charge": 0}, "method": {"name": "r²SCAN supercell, relaxed in a fixed cell", "program": "dft", "known_error": "In 25 pure metals the vacancy's energy was 0.3 eV from the measured one on average and up to 1.1 eV off; no alloy or metallic compound was checked, and of magnetic compounds only two oxides, whose O vacancies were 0.3 and 0.9 eV too high."}, "notes": ["Those differ slightly, which adds to the error of any difference between the runs, and can by itself fail a check.", "It is in a ferromagnetic supercell of 64 atoms that repeats every 9.6 Å.", "In the compound the chemical potential of Fe is at most its element's, and wherever it is lower, the vacancy costs less by as much.", "An element's sites are numbered in the order in which the structure lists them.", "The remaining notes are on the crystal's structure and ground state.", "r²SCAN puts the magnetic metals Cr, Fe and Co too low in energy beside many of their compounds, so one that has been made can seem unstable, most of all where that element is among its competing phases.", "r²SCAN can give a metal moments that are too large, or that the real one lacks, and can choose the wrong order."], "caution": "The crystal's structure or ground state is in some doubt; see the notes after the results.", "structure": {"cell": {"a": 5.536}, "sites": [["Fe", "3c", 0, 0.5, 0.5], ["Fe", "8g", 0.2471, 0.2471, 0.2471], ["Si", "1a", 0, 0, 0], ["Si", "1b", 0.5, 0.5, 0.5], ["Si", "3d", 0.5, 0, 0]], "relaxed_in": "r²SCAN", "starting_structure": "a calculated one from the Materials Project"}, "values": {"formation_energy_with_its_atom_put_in_its_element_eV": 0.38, "the_same_with_no_atom_moved_eV": 1.62, "element_as": "ferromagnetic bcc Fe (space group Im-3m)", "change_of_net_moment_muB": 2.0}, "ground_state": {"method": "r²SCAN", "program": "dft", "energy_above_hull_meV_per_atom": 64, "magnetic_order": "ferromagnetic", "kind_of_order_is_decided_in_this_method": false}, "notes_on_the_results": {"notes": ["Of the sites that DFT relaxed, the cheapest is Fe1.", "Relaxing moves the nearest atoms: 8 Fe by 0.17 Å inwards on average; 6 Si by 0.12 Å outwards on average.", "A learned potential (PET-OMat) gave DFT its first guesses, and found no other low minimum by pushing the atoms around this vacancy. Also relaxed: Fe2, 0.51 eV higher (its largest move is Si's 0.17 Å). That comparison is only on the relaxation's coarser k-points.", "The remaining notes are on the crystal's structure and ground state.", "The magnetic order is undecided, since the lowest states are too close to rank with confidence."]}, "run_times": {"this_property": ["The learned potential PET-OMat, relaxations of a supercell with a vacancy (63 atoms, 2 defect positions): 29 s on 16 vCPUs (Intel Xeon).", "r²SCAN relaxation in a fixed cell (63 atoms, 3×3×3 k-mesh, spin-polarised, 8 steps): 59 min on 16 vCPUs (AMD EPYC).", "r²SCAN relaxation in a fixed cell, 2 runs (3×3×3 k-mesh, spin-polarised): 83 s (63 atoms, 6 steps) and 2.4 min (64 atoms, 8 steps) on 16 vCPUs (AMD EPYC).", "r²SCAN single point, 2 runs (16 atoms, spin-polarised): 13 s (108 k-points) and 50 s (864 k-points) on 4 vCPUs (Intel Xeon).", "r²SCAN single point, 3 runs (63 atoms, spin-polarised): from 39 s (3×3×3 k-mesh) to 3.7 min (6×6×6 k-mesh) on 16 vCPUs (AMD EPYC), summing to 5.8 min.", "Together these used 19 vCPU-hours.", "Its runs, timed or not, include those on the perfect crystal, but not any shared ones behind its element's energy."]}}